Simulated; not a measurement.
{"formula": "Ag2AuAsS4", "space_group": "I-4", "property": "infrared spectrum", "method": {"name": "r²SCAN, from the harmonic vibrations at Γ and the Born charges", "program": "dft", "known_error": "In our tests of r²SCAN on 200 measured infrared and Raman lines of 41 crystals, half of the frequencies were within 1.6% and nine in ten within 7%, soft ones worst, but no intensity was compared with a measurement."}, "notes": ["By symmetry, the optical modes are 3A, seen in Raman spectra alone; and 6B + 6E, seen in both Raman and infrared spectra.", "Only a few kinds of bond are examined in naming a mode's motion, so it may also stretch others.", "An imaginary frequency means that in r²SCAN the crystal would distort along that vibration.", "The lines are at their harmonic, transverse frequencies, and a negative one is imaginary. Stability away from Γ wasn't calculated. Intensities are areas, averaged over directions and for a mole of the formula as it's written. A relative one has the largest as 100, and is null where symmetry forbids the line. Brackets give the direction of the field that is absorbed. Only the main shares of the kinetic energy are given.", "The remaining notes are on the crystal's structure and ground state.", "The ground state's two gaps alone don't show whether spin–orbit coupling has inverted the bands.", "r²SCAN puts Cu's and Ag's filled d levels too high, so such a compound's gap is typically 0.6 to 1.1 eV too narrow, and can close."], "caution": "Some of these results are doubtful; see the notes after them.", "structure": {"cell": {"a": 5.722, "c": 11.01}, "sites": [["Ag", "2a", 0, 0, 0], ["Ag", "2c", 0, 0.5, 0.25], ["Au", "2b", 0, 0, 0.5], ["As", "2d", 0, 0.5, 0.75], ["S", "8g", 0.2195, 0.2724, 0.6335]], "relaxed_in": "r²SCAN", "starting_structure": "a calculated one from the Alexandria database"}, "values": {"infrared_active_lines": 12, "strongest_line_cm-1": null}, "ground_state": {"method": "r²SCAN", "program": "dft", "energy_above_hull_meV_per_atom": 93, "magnetic_order": "none"}, "notes_on_the_results": {"notes": ["In r²SCAN the least direct gap is only 0.26 eV, under our limit of 0.3 eV, below which the response to a field may not be converged. So the spectrum's numbers are only as calculated, and the instability is unsure too. None but the number of lines counts as a value.", "The Born charges, as means over directions and each element's atoms, are 1.20 for Ag, 1.58 for Au, 3.02 for As and −1.75 for S. A line's dipole needn't follow from the mean Born charges, since their principal values run from 0.77 to 1.35 for Ag and from −3.13 to −0.99 for S.", "The highest longitudinal wave lies at 360 cm⁻¹.", "Spin–orbit coupling may invert the bands, and these values, which leave it out, could then be far off."]}, "run_times": {"this_property": ["r²SCAN DFPT Γ-point phonons, permittivity and Born charges with their ground state (8 atoms, 200 k-points, further k-points of its own for the field's response): 2.1 min on 16 vCPUs (Intel Xeon)."]}}